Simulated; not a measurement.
{"formula": "Cu2GaAlTe4", "space_group": "I-4", "property": "dielectric response", "method": {"name": "r²SCAN perturbation theory for the field, and r²SCAN+rVV10 finite displacements for the vibrations, at 0 K", "program": "dft", "known_error": "In our tests against measurements, in r²SCAN, electronic permittivities over 5, in transition metals' compounds, were typically 16% too high (12 crystals), and static ones under 20 in those compounds were 13% off (10, mostly measured at room temperature)."}, "notes": ["In our tests on crystals that have gaps under 1.5 eV and no Pb or Bi, the electronic permittivity was up to 40% off.", "Our six compounds of Cu had electronic permittivities 15 to 38% too high.", "The indices and the reflectance, at normal incidence, hold well below the gap and above the vibrations, and the polarisability is by Clausius and Mossotti's relation.", "Tensors have x along a and y in the plane of a and b, and a Born tensor is that of the atom at its site's listed position, with a row for each direction of the field. An element's sites are numbered in the structure's order.", "The listed frequencies are harmonic, at Γ and transverse, with each degenerate set given once. Stability away from Γ wasn't calculated.", "The static permittivity is for a cell that keeps its shape, so it leaves out any part from a piezoelectric strain.", "The values leave out spin–orbit coupling.", "The remaining notes are on the crystal's structure and ground state.", "r²SCAN+rVV10 puts Cu's and Ag's filled d levels too high, so such a compound's gap is typically 0.6 to 1.1 eV too narrow, and can close.", "With spin–orbit coupling a gap in r²SCAN+rVV10 is usually too narrow, so it needn't be nearer the real one than the gap without."], "values": {"static_permittivity": 11.6, "electronic_permittivity": 9.99, "ionic_permittivity": 1.64, "refractive_index": 3.16, "principal_refractive_indices": [3.16, 3.161, 3.161], "birefringence": 0.0, "reflectance_below_the_gap": 0.27, "electronic_polarisability_Å3_per_formula_unit": 38.6, "static_permittivity_tensor": [[11.4, 0, 0], [0, 11.4, 0], [0, 0, 12.0]], "electronic_permittivity_tensor": [[9.99, 0, 0], [0, 9.99, 0], [0, 0, 9.99]], "born_charges_e": [{"site": "Cu1", "mean": 0.72, "tensor": [[0.67, -0.07, 0], [0.07, 0.67, 0], [0, 0, 0.82]]}, {"site": "Cu2", "mean": 0.72, "tensor": [[0.74, 0.16, 0], [-0.16, 0.74, 0], [0, 0, 0.67]]}, {"site": "Ga", "mean": 2.54, "tensor": [[2.49, -0.08, 0], [0.08, 2.49, 0], [0, 0, 2.64]]}, {"site": "Al", "mean": 2.37, "tensor": [[2.28, 0.37, 0], [-0.37, 2.28, 0], [0, 0, 2.54]]}, {"site": "Te", "mean": -1.59, "tensor": [[-1.35, -0.11, -0.02], [0.08, -1.74, 0.6], [-0.16, 0.52, -1.67]]}], "infrared_active_frequencies_cm-1": [59, 77, 81, 86, 151, 164, 173, 177, 203, 204, 307, 308], "permittivity_that_each_adds": [0.01, 0.07, 0.01, 0.0, 0.04, 0.03, 0.09, 0.09, 0.43, 0.27, 0.2, 0.39], "other_optical_frequencies_cm-1": [135, 139, 151], "highest_polar_longitudinal_frequency_cm-1": 318}, "structure": {"cell": {"a": 6.009, "c": 11.951}, "sites": [["Cu", "2a", 0, 0, 0], ["Cu", "2c", 0, 0.5, 0.25], ["Ga", "2b", 0, 0, 0.5], ["Al", "2d", 0, 0.5, 0.75], ["Te", "8g", 0.2395, 0.2497, 0.1253]], "relaxed_in": "r²SCAN+rVV10", "starting_structure": "a calculated one from the Open Quantum Materials Database"}, "ground_state": {"method": "r²SCAN+rVV10", "program": "dft", "energy_above_hull_meV_per_atom": 1, "magnetic_order": "none"}, "notes_on_the_results": {"notes": ["Of the 1.64 that the ions add to the mean permittivity, 0.43 comes from the vibration at 203 cm⁻¹ (kinetic energy 66% Ga and 33% Te), 0.39 from that at 308 cm⁻¹ (87% Al and 12% Te) and 0.27 from that at 204 cm⁻¹ (62% Ga and 38% Te). The polar vibrations' mean frequency, weighted by what each adds and taken over inverse squares, is 214 cm⁻¹. That leaves out those under 81 cm⁻¹, which together add only 0.08.", "The lowest optical vibration's kinetic energy is 58% Te and 35% Cu, and the highest one's 87% Al and 12% Te."]}, "run_times": {"this_property": ["r²SCAN+rVV10 finite-difference Γ-point phonons with their ground state (8 atoms, 5×5×5 k-mesh): 3.0 min on 16 vCPUs (AMD EPYC).", "r²SCAN DFPT permittivity and Born charges with their ground state (8 atoms, 5×5×5 k-mesh, 6×6×6 k-mesh for the field's response in a reduced basis): 3.0 min on 16 vCPUs (Intel Xeon).", "Together these used 96 vCPU-minutes."]}}